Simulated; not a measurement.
{"formula": "TlAg2GaS4", "space_group": "I-4", "property": "refractive index and optical absorption", "method": {"name": "r²SCAN by independent particles, moved to HSE06's gap, without excitons, local fields, phonons or spin–orbit coupling", "program": "dft", "known_error": "In our tests on 54 crystals with direct gaps over 1.2 eV, it missed the refractive index measured below the gap by 3% on average, while Abbe numbers were about a quarter too high, and absorption near the edge was often only half the measured."}, "notes": ["The onsets share the error of HSE06's gap. In our tests on 80 compounds of Cu or Ag, HSE06 missed the measured gap by 0.35 eV on average, and was usually too narrow.", "The remaining notes are on the crystal's structure and ground state.", "r²SCAN puts Cu's and Ag's filled d levels too high, so such a compound's gap is typically 0.6 to 1.1 eV too narrow, and can close."], "caution": "Some of these results are doubtful; see the notes after them.", "structure": {"cell": {"a": 5.839, "c": 11.067}, "sites": [["Tl", "2a", 0, 0, 0], ["Ag", "2b", 0, 0, 0.5], ["Ag", "2c", 0, 0.5, 0.25], ["Ga", "2d", 0, 0.5, 0.75], ["S", "8g", 0.2284, 0.2683, 0.6345]], "relaxed_in": "r²SCAN", "starting_structure": "a calculated one, made by putting other elements into a structure from the Materials Project or the Crystallography Open Database and relaxing it with the learned potential PET-OMat"}, "values": {"refractive_index_at_long_wavelengths": 2.74, "electronic_permittivity": 7.5, "refractive_index_at_589_nm": 3.1, "refractive_index_at_589_nm_by_polarisation": {"across c": 3.13, "along c": 3.03}, "birefringence_at_long_wavelengths": 0.017, "birefringence_at_589_nm": 0.107, "abbe_number": null, "onset_of_direct_absorption_at_1_per_μm_eV": 1.25, "onset_above_band_gap_eV": 0.08, "onset_of_direct_absorption_at_10_per_μm_eV": 2.16, "direct_absorption_at_589_nm_per_μm": 9.4, "efficiency_of_an_ideal_solar_cell_0.5_μm_thick_by_direct_absorption_percent": 31.0}, "ground_state": {"method": "r²SCAN", "program": "dft", "energy_above_hull_meV_per_atom": 16, "magnetic_order": "none"}, "notes_on_the_results": {"notes": ["Every transition is moved up by 0.65 eV, which makes the least direct gap 1.17 eV, as in HSE06. That is also its band gap.", "The transition across r²SCAN's least direct gap, at Γ, is allowed: its Kane energy 2|p|²/m is 1.56 eV, as a mean over polarisations (0.00 across c and 4.7 along c). Another strong transition lies only 0.13 eV higher, and isn't counted.", "Some polarisation reaches 1 per μm at 1.18 eV, and at 1.32 eV all of them do, a spread of 0.13 eV. By axis, it is first reached at 1.32 eV across c and 1.18 eV along c.", "Up to 8 eV, the mean ε₂, smoothed by 0.1 eV, has 5 peaks, of which the lowest in energy and the most prominent are 8.9 at 2.6 eV, 4.3 at 3.3 eV, 7.0 at 5.6 eV and 7.7 at 7.5 eV.", "Light of 589 nm lies above the direct gap, so the index there is the real part of a complex one, which we haven't tested and which can change fast with the wavelength. The mean index rises by 0.3614 from 656 to 486 nm, for an Abbe number of 5.8, which doesn't count, since the crystal absorbs at or near those wavelengths.", "Sunlight (AM1.5G) offers 41.4 mA/cm² above the band gap of 1.17 eV, of which a film 500 nm thick on a mirror, with no reflection at its front, absorbs 38.4. With only the radiative loss of a perfect absorber with that gap, a film's efficiency would be 31.0%. That is as uncertain as the absorption near the edge.", "The shift exceeds the gap that it corrects, so the strength of the absorption near the edge is uncertain. If p, d or f levels of Tl form a band edge, spin–orbit coupling mixes them, which can shrink the spread between polarisations."]}, "run_times": {"this_property": ["HSE06 single point with band energies (8 atoms, 75 k-points, bands at 3 k-points): 27 s on 16 vCPUs (Intel Xeon).", "r²SCAN single point with independent-particle optics (8 atoms, 200 k-points, 100-point k-mesh for the optics, 80 bands, k·p interpolation between the k-points): 48 s on 4 vCPUs (Intel Xeon).", "r²SCAN single point with independent-particle optics (8 atoms, 200 k-points, 1 k-point for the optics, 13 empty bands): 27 s on 4 vCPUs (Intel Xeon).", "Together these used 12 vCPU-minutes."]}}